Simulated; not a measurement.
{"formula": "Y2VO5", "space_group": "P2_12_12_1", "property": "Bader charges", "method": {"name": "r²SCAN+U (U = 1 eV on V), with Bader's analysis of the density", "program": "our DFT code", "known_error": "In our tests on over 100 crystals, our DFT code's and VASP's mean charges of an element differed by 0.01 e in the median, and by about 0.3 e at most, in perchlorates, where our DFT code's match a calculation with all the electrons."}, "notes": ["Sites are numbered by element in the order of the structure's list, and are given only where an element's atoms differ by 0.05 e or more.", "A Bader charge is not an oxidation state: in a salt it's usually smaller, and in an alloy it also counts how the atoms share the space.", "Our own script averages the atoms' charges, and gives any maximum of the density on a bond between two like atoms of a non-metal or metalloid to those atoms.", "The remaining notes are on the crystal's structure and ground state.", "r²SCAN+U can choose the wrong magnetic order, or give one to a crystal that really has none.", "A U can give moments to a compound with one d electron that really has none, as it does the metal SrVO₃, and VO₂, whose ions really pair.", "With a U, an order of the d orbitals can distort a crystal far more than it really does."], "caution": "The crystal's structure or ground state is in some doubt; see the notes after the results.", "values": {"mean_charges_e": {"Y": 2.25, "V": 2.2, "O": -1.34}, "charges_of_unlike_sites_e": {"O1": -1.39, "O2": -1.47, "O3": -1.38, "O4": -1.27, "O5": -1.18}, "mean_basin_volumes_Å3": {"Y": 12.4, "V": 7.3, "O": 13.9}}, "structure": {"cell": {"a": 3.552, "b": 7.454, "c": 15.397}, "sites": [["Y", "4a", 0.0008, 0.1096, 0.2592], ["Y", "4a", 0.0013, 0.122, 0.9217], ["V", "4a", 0.0267, 0.1243, 0.5787], ["O", "4a", 0.0004, 0.8479, 0.8499], ["O", "4a", 0.001, 0.3439, 0.1721], ["O", "4a", 0.0015, 0.4002, 0.9887], ["O", "4a", 0.0017, 0.493, 0.8241], ["O", "4a", 0.0031, 0.8397, 0.0443]], "relaxed_in": "r²SCAN+U (U = 1 eV on V)", "starting_structure": "a calculated one from the Alexandria database"}, "ground_state": {"method": "r²SCAN+U", "program": "our DFT code", "energy_above_hull_meV_per_atom": 52, "magnetic_order": "ferromagnetic", "kind_of_order_is_decided_in_this_method": false}, "notes_on_the_results": {"notes": ["The remaining notes are on the crystal's structure and ground state.", "The crystal's relaxation began in space group Pnma with 32 atoms in the primitive cell, and didn't keep that symmetry.", "The magnetic order is undecided, since the lowest states are too close to rank with confidence.", "The gap depends on the order: in r²SCAN+U and on the same k-points, another state, with opposed spins and no net moment, has a gap that is 0.06 eV wider."]}, "run_times": {"this_property": ["Our DFT code, r²SCAN+U single point with Bader charges (32 atoms, 96 k-points, spin-polarised): 2.0 min on 16 vCPUs (AMD EPYC)."]}}